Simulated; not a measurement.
{"formula": "V5Te8", "space_group": "P-3m1", "property": "magnetic moments under pressure", "method": {"name": "r²SCAN+rVV10, from cells of slightly less and more volume with the shape and atoms relaxed, at 0 K", "program": "dft", "known_error": "In our tests of r²SCAN on three strongly magnetic metals, the net moment's fall with pressure was within 12% of the measured one in two of them, but three times too small in YFe₂, and in 29 crystals whose d ln m/d ln V was 1 or more, another meta-GGA found no magnetic order in half, and typically differed by a factor of two in the rest."}, "notes": ["The values leave out spin–orbit coupling.", "The remaining notes are on the crystal's structure and ground state.", "r²SCAN+rVV10 can give a metal moments that are too large, or that the real one lacks, and can choose the wrong order.", "r²SCAN's large moments on V made several metals' volumes over 5% too large in our tests."], "caution": "Some of these results are doubtful; see the notes after them.", "structure": {"cell": {"a": 7.76, "c": 6.268}, "sites": [["V", "1a", 0, 0, 0], ["V", "1b", 0, 0, 0.5], ["V", "3e", 0.5, 0, 0], ["Te", "2d", "1/3", "2/3", 0.2515], ["Te", "6i", 0.1682, 0.8318, 0.7461]], "relaxed_in": "r²SCAN+rVV10", "starting_structure": "a guess, made by putting other elements into another crystal's structure, and relaxing or resizing it with learned potentials"}, "values": {"log_moment_slope_with_log_volume": 0.52, "hydrostatic_bulk_modulus_GPa": 49.8}, "ground_state": {"method": "r²SCAN+rVV10", "program": "dft", "energy_above_hull_meV_per_atom": 57, "magnetic_order": "ferromagnetic"}, "notes_on_the_results": {"notes": ["With 2% less and more volume (steps of 0.02 in ln V), and the shape and atoms relaxed, in the same magnetic order, the pressure changes by +1.05 and −0.94 GPa, which is a bulk modulus of 49.8 GPa. Each 1% of volume changes a by 0.28% and c by 0.44%.", "The integral of the spin density's size, which is 1.03 μB per atom, changes by −1.01% when squeezed and by +1.07% when stretched, so d ln m/d ln V is 0.52. The net moment changes by +0.002 and 0.000 μB per formula unit.", "Its elastic constants didn't settle whether the structure is mechanically stable, and these results are for it with its symmetry kept.", "The remaining notes are on the crystal's structure and ground state.", "The search of magnetic orders also led to another form, with space group C2/m and 25.16 Å³ per atom, which is 3 meV per atom lower.", "Another structure of this formula, one from the Materials Project in space group C2/m, lies 40 meV per atom below the crystal."]}, "run_times": {"this_property": ["r²SCAN+rVV10 relaxation in a fixed cell, 5 runs (13 atoms, 384 k-points, spin-polarised): from 23 s (2 steps) to 83 s (4 steps) on 16 vCPUs, summing to 4.8 min."]}}